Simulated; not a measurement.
{"formula": "C6H3KN8O9", "space_group": "P-1", "property": "orbital make-up of the electronic states", "method": {"name": "r²SCAN+rVV10, with Löwdin's projections of the states", "program": "our DFT code", "known_error": "In our tests on 61 crystals, our DFT code and VASP agreed within 0.05 eV on a centre and 1 point on a share nine times in ten, but another choice of orbitals often changes a share by 10 to 60% of itself, and typically moves a centre by 0.1 eV, or by 0.3 for an early metal's d and 0.7 for a metal's p."}, "notes": ["Our DFT code projects the states on free atoms' orbitals, made orthogonal by Löwdin's method, and our own script averages over energy, so counts and shares are approximate.", "A shell's centre is the mean energy of the middle 80% of its filled states, over all its element's atoms, and its marks are the means around their 10% and 90% points. Its count includes its share of the bonds, so a formally empty shell has one too.", "Energies are from the valence-band top, and states are counted down to −12 eV, or −17 for K 3p. A shell may have gaps between its marks, so its centre is a mean and needn't be a level. Weight in a distant band can pull a mark far out, and the centre too.", "The shares of the highest filled and the lowest empty state are means over any states that are degenerate with them. Those within 0.3 eV can differ, since a flatter band nearby can outweigh that state.", "The rest of the states lies in shells that aren't named, such as most elements' outer s, or in no orbital, as between the atoms. Most metals' empty p shells aren't projected on, so their neighbours' counts and shares take in part of that weight.", "The remaining notes are on the crystal's structure and ground state.", "The gap in r²SCAN+rVV10 is typically 20 to 30% too narrow, by our tests."], "caution": "Some of these results are doubtful; see the notes after them.", "values": {"filled_shells": {"K 3p": {"electrons_per_atom": 6.0, "centre_eV": -10.71, "lower_mark_eV": -10.8, "upper_mark_eV": -10.5}, "C 2p": {"electrons_per_atom": 2.4, "centre_eV": -5.2, "lower_mark_eV": -10.3, "upper_mark_eV": -0.6}, "O 2p": {"electrons_per_atom": 4.4, "centre_eV": -3.25, "lower_mark_eV": -8.0, "upper_mark_eV": -0.9}, "N 2p": {"electrons_per_atom": 2.5, "centre_eV": -5.54, "lower_mark_eV": -8.8, "upper_mark_eV": -0.8}, "H 1s": {"electrons_per_atom": 0.4, "centre_eV": -6.6, "lower_mark_eV": -8.5, "upper_mark_eV": -3.5}}, "shares_within_0.3_eV_of_the_valence_band_top_percent": {"C 2p": 47, "N 2p": 35, "O 2p": 17, "the rest": 2}, "shares_within_0.3_eV_of_the_conduction_band_bottom_percent": {"O 2p": 50, "N 2p": 32, "C 2p": 15, "the rest": 2}, "shares_of_the_highest_filled_state_percent": {"C 2p": 50, "N 2p": 37, "O 2p": 12, "the rest": 1}, "shares_of_the_lowest_empty_state_percent": {"O 2p": 50, "N 2p": 30, "C 2p": 17, "the rest": 2}}, "structure": {"cell": {"a": 7.259, "b": 8.772, "c": 10.548, "alpha": 107.11, "beta": 93.77, "gamma": 109.57}, "sites": [["K", "2i", 0.0217, 0.2637, 0.431], ["C", "2i", 0.0436, 0.222, 0.9501], ["C", "2i", 0.1156, 0.2225, 0.0772], ["C", "2i", 0.1619, 0.8307, 0.058], ["C", "2i", 0.3243, 0.8588, 0.1601], ["C", "2i", 0.3371, 0.7766, 0.254], ["C", "2i", 0.4702, 0.1282, 0.6703], ["O", "2i", 0.0709, 0.1851, 0.7315], ["O", "2i", 0.0541, 0.54, 0.1723], ["O", "2i", 0.1966, 0.6157, 0.3807], ["O", "2i", 0.2234, 0.0341, 0.4884], ["O", "2i", 0.2188, 0.5764, 0.6485], ["O", "2i", 0.3148, 0.3835, 0.887], ["O", "2i", 0.3465, 0.3002, 0.2646], ["O", "2i", 0.4096, 0.3051, 0.5661], ["O", "2i", 0.4393, 0.2561, 0.0693], ["N", "2i", 0.0308, 0.8287, 0.8584], ["N", "2i", 0.152, 0.2671, 0.8497], ["N", "2i", 0.1952, 0.8585, 0.9404], ["N", "2i", 0.1884, 0.6364, 0.2707], ["N", "2i", 0.3153, 0.263, 0.1412], ["N", "2i", 0.3625, 0.1582, 0.5675], ["N", "2i", 0.3752, 1.0035, 0.7166], ["N", "2i", 0.5003, 0.0108, 0.8197], ["H", "2i", 0.1792, 0.5541, 0.729], ["H", "2i", 0.3314, 0.9029, 0.9089], ["H", "2i", 0.3627, 0.6185, 0.6668]], "relaxed_in": "r²SCAN+rVV10", "starting_structure": "a measured one from the Crystallography Open Database"}, "ground_state": {"method": "r²SCAN+rVV10", "program": "our DFT code", "energy_above_hull_meV_per_atom": 666, "magnetic_order": "none"}, "notes_on_the_results": {"notes": ["What a shell has below the lowest energy that is counted, as in the 2s bands of N, O and F, is left out, so its count can be short. That limit may run through a band here, so the marks and centres of C 2p may depend on it.", "The highest energy at which K 3p holds most of the states is −10.62 eV, and the next band begins 0.05 eV above that.", "The remaining notes are on the crystal's structure and ground state.", "Its volume ends 7% smaller than in the measured structure from which it began."]}, "run_times": {"this_property": ["Our DFT code, r²SCAN+rVV10 single point with density of states (54 atoms, 48 k-points, 378-point k-mesh for the density of states): 3.1 min on 16 vCPUs (AMD EPYC)."]}}